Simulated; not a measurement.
{"formula": "Sr3ZnTa2O9", "space_group": "P-3m1", "property": "Seebeck coefficient against doping and temperature", "of": {"carriers": "electrons"}, "method": {"name": "Boltzmann equation at a constant relaxation time, on r²SCAN's bands with spin–orbit coupling", "program": "The DFT code and BoltzTraP2 26.3.1"}, "notes": ["BoltzTraP2 interpolated the bands from 146 k-points that symmetry leaves distinct, and misses further points near the edges by about 3 meV.", "Each mass is that of one parabolic band with as many electrons and the same conductivity or Seebeck coefficient.", "The values without an axis are for grains of all orientations side by side.", "While one sign of carrier conducts, the coefficient depends on how the relaxation time changes with energy, and not on its length. The second set of values has scattering in proportion to the density of states, which in doped crystals missed measurements by more, nearly always falling short, and sometimes had the wrong sign.", "Doping only moves the Fermi level in the static crystal's bands, which is crude at 10²¹ per cm³. Phonon drag and polarons are left out, and whether the crystal can be so doped or so heated isn't calculated.", "The remaining notes are on the crystal's structure and ground state.", "In a wide-gap oxide of Ti, V, Nb, Ta, Mo or W, the gap in r²SCAN is typically 0 to 15% below the measured edge of absorption, by our tests.", "With spin–orbit coupling a gap in r²SCAN is usually too narrow, so it needn't be nearer the real one than the gap without."], "caution": "Some of these results are doubtful; see the notes after them.", "structure": {"cell": {"a": 5.667, "c": 6.979}, "sites": [["Sr", "1a", 0, 0, 0], ["Sr", "2d", "1/3", "2/3", 0.3399], ["Zn", "1b", 0, 0, 0.5], ["Ta", "2d", "1/3", "2/3", 0.8228], ["O", "3e", 0.5, 0, 0], ["O", "6i", 0.1699, 0.8301, 0.6738]], "relaxed_in": "r²SCAN", "starting_structure": "a calculated one from the Materials Project"}, "values": {"net_doping_per_cm3": [1e+18, 1e+19, 1e+20, 1e+21], "seebeck_coefficient_microvolt_per_K": {"300 K": [-474, -280, -117, -62], "600 K": [-597, -401, -223, -114], "900 K": [-688, -491, -303, -156]}, "seebeck_coefficient_with_scattering_by_density_of_states_microvolt_per_K": {"300 K": [-411, -219, -60, -11], "600 K": [-506, -309, -126, -25], "900 K": [-574, -376, -187, -54]}, "seebeck_coefficient_by_axis_microvolt_per_K": {"a": {"300 K": [-474, -280, -117, -64], "600 K": [-599, -402, -224, -119], "900 K": [-693, -495, -307, -162]}, "c": {"300 K": [-473, -279, -116, -56], "600 K": [-593, -397, -218, -99], "900 K": [-674, -476, -287, -132]}}, "conductivity_over_relaxation_time_1e18_per_ohm_m_s": {"300 K": [0.031, 0.3, 2.7, 20], "600 K": [0.026, 0.25, 2.4, 19], "900 K": [0.022, 0.22, 2.1, 18]}, "conductivity_over_relaxation_time_by_axis_1e18_per_ohm_m_s": {"a": {"300 K": [0.035, 0.35, 3.1, 23], "600 K": [0.03, 0.29, 2.8, 22], "900 K": [0.025, 0.25, 2.4, 21]}, "c": {"300 K": [0.022, 0.21, 1.9, 14], "600 K": [0.018, 0.18, 1.7, 12], "900 K": [0.014, 0.14, 1.4, 11]}}, "fermi_level_above_the_conduction_band_bottom_eV": {"300 K": [-0.08, -0.01, 0.08, 0.26], "600 K": [-0.22, -0.1, 0.04, 0.24], "900 K": [-0.4, -0.22, -0.03, 0.2]}, "conductivity_mass_in_electron_masses": {"300 K": [0.92, 0.93, 1.0, 1.4], "600 K": [1.1, 1.1, 1.2, 1.5], "900 K": [1.3, 1.3, 1.3, 1.6]}, "seebeck_mass_in_electron_masses": {"300 K": [0.86, 0.86, 0.94, 2.1], "600 K": [1.1, 1.1, 1.3, 2.1], "900 K": [1.5, 1.5, 1.6, 2.2]}, "highest_power_factor_over_relaxation_time_1e10_W_per_m_K2_s": {"300 K": 7.6, "600 K": 25, "900 K": 43}, "doping_at_that_power_factor_per_cm3": {"300 K": 1e+21, "600 K": 1e+21, "900 K": 1e+21}, "seebeck_coefficient_at_that_power_factor_microvolt_per_K": {"300 K": -62, "600 K": -114, "900 K": -156}, "with_a_coefficient_of_at_least_100_microvolt_per_K": {"highest_power_factor_over_relaxation_time_1e10_W_per_m_K2_s": {"300 K": 3.8}, "doping_at_that_power_factor_per_cm3": {"300 K": 1e+20}, "seebeck_coefficient_at_that_power_factor_microvolt_per_K": {"300 K": -101}}, "gap_of_these_bands_eV": 3.73}, "ground_state": {"method": "r²SCAN", "program": "dft", "energy_above_hull_meV_per_atom": 0, "magnetic_order": "none"}, "notes_on_the_results": {"notes": ["The bands have a gap of 3.73 eV, against a gap of 3.89 eV without spin–orbit coupling.", "Within 0.3 eV of their bottom, the conduction bands have minima at Γ (one valley) and at Γ (one valley, 0.17 eV higher).", "The highest power factor is sought among the dopings of 10¹⁷ to 10²¹ per cm³ that give the coefficient the carriers' own sign, and leave the Fermi level within 0.5 eV of the gap. At 300, 600 and 900 K it is still rising at one of those limits. At 300 K its coefficient is under 100 μV/K in size, so the carriers' own conduction of heat would leave a poor thermoelectric."], "on_the_method": {"known_error": "In our only tests with gaps over 1 eV in r²SCAN, on three oxides and TiCoSb, whose gaps reach 2.2 eV, it fell short of all 14 measured coefficients, typically by a third."}}, "run_times": {"this_property": ["r²SCAN+SOC single point with band energies, 2 runs (15 atoms, 4×4×4 k-mesh): 18 s (bands at 31 k-points) and 35 s (bands at 151 k-points) on 16 vCPUs (AMD EPYC).", "BoltzTraP2, band interpolation and Boltzmann transport (15 atoms, 14 bands, 146 irreducible k-points): 5 s on 4 vCPUs (AMD EPYC).", "BoltzTraP2, band interpolation and search for valleys (15 atoms, 14 bands, 146 irreducible k-points): 2 s on 4 vCPUs (AMD EPYC).", "Together these used 15 vCPU-minutes."]}}